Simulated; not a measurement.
{"formula": "Sc4Rh2PdZn", "space_group": "R-3m", "property": "orbital make-up of the electronic states", "method": {"name": "r²SCAN, with Löwdin's projections of the states", "program": "our DFT code", "known_error": "In our tests on 61 crystals, our DFT code and VASP agreed within 0.05 eV on a centre and 1 point on a share nine times in ten, but another choice of orbitals often changes a share by 10 to 60% of itself, and typically moves a centre by 0.1 eV, or by 0.3 for an early metal's d and 0.7 for a metal's p."}, "notes": ["Our DFT code projects the states on free atoms' orbitals, made orthogonal by Löwdin's method, and our own script averages over energy, so counts and shares are approximate.", "A shell's centre is the mean energy of the middle 80% of its filled states, over all its element's atoms, and its marks are the means around their 10% and 90% points. Its count includes its share of the bonds, so a formally empty shell has one too.", "In our tests against measurement (in arXiv:1505.05245 and arXiv:2007.11150), r²SCAN put the d states of Zn and Cd 1.6 to 3.2 eV too high.", "Energies are from the Fermi level, and states are counted down to −12 eV, or −17 for Sc 3d and Zn 3d. A shell may have gaps between its marks, so its centre is a mean and needn't be a level. Weight in a distant band can pull a mark far out, and the centre too.", "Densities of states are of both spins, and are converged to about 5%, except beside narrow peaks and in dips. Those at the Fermi level are averaged over about 0.1 eV, so beside a steep edge they take in its tail.", "The rest of the states lies in shells that aren't named, such as most elements' outer s, or in no orbital, as between the atoms. Most metals' empty p shells aren't projected on, so their neighbours' counts and shares take in part of that weight.", "The d shell of Sc is wide enough to take in part of the neighbours' states, so its weight in the filled states and at the Fermi level can be too high."], "values": {"filled_shells": {"Sc 3d": {"electrons_per_atom": 1.8, "centre_eV": -2.32, "lower_mark_eV": -4.5, "upper_mark_eV": -0.4}, "Rh 4d": {"electrons_per_atom": 8.5, "centre_eV": -2.73, "lower_mark_eV": -3.9, "upper_mark_eV": -1.8}, "Pd 4d": {"electrons_per_atom": 9.3, "centre_eV": -3.92, "lower_mark_eV": -4.5, "upper_mark_eV": -2.4}, "Zn 3d": {"electrons_per_atom": 9.9, "centre_eV": -7.52, "lower_mark_eV": -7.6, "upper_mark_eV": -7.5}}, "states_at_the_fermi_level_per_eV_per_atom": 0.55, "mean_states_per_eV_per_atom_in_ranges_from_the_fermi_level": {"−1.5 to 0 eV": 0.46, "−0.3 to 0 eV": 0.5, "0 to 0.3 eV": 0.57, "0 to 1.5 eV": 0.91}, "shares_at_the_fermi_level_percent": {"Sc 3d": 46, "Rh 4d": 18, "Pd 4d": 5, "the rest": 31}, "states_at_the_fermi_level_per_eV_per_atom_of_its_element": {"Sc 3d": 0.5, "Rh 4d": 0.4, "Pd 4d": 0.21, "Zn 3d": 0.01}}, "structure": {"cell": {"a": 4.603, "c": 22.659}, "sites": [["Sc", "6c", 0, 0, 0.1241], ["Sc", "6c", 0, 0, 0.3744], ["Rh", "6c", 0, 0, 0.2497], ["Pd", "3a", 0, 0, 0], ["Zn", "3b", 0, 0, 0.5]], "relaxed_in": "r²SCAN", "starting_structure": "a calculated one from the Alexandria database"}, "ground_state": {"method": "r²SCAN", "program": "our DFT code", "energy_above_hull_meV_per_atom": 29, "magnetic_order": "none"}, "notes_on_the_results": {"notes": ["Within 1.5 eV of the Fermi level the density of states, per eV and atom and averaged over about 0.1 eV, is highest (1.58) at the upper end of that range. Within 1.5 eV of the Fermi level it is lowest (0.32) at −1.05 eV."]}, "run_times": {"this_property": ["Our DFT code, r²SCAN single point with density of states (8 atoms, 9×9×9 k-mesh, 17×17×17 k-mesh for the density of states): 30 s on 16 vCPUs (AMD EPYC)."]}}